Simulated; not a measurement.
{"formula": "Rb4In2S5", "space_group": "P-1", "property": "relaxed structure and formation energy", "method": {"name": "r²SCAN+rVV10", "program": "dft", "known_error": "On compounds with a large volume per atom in our tests, it missed measured formation enthalpies by 0.06 eV per atom and volumes by 1.7% on average. Its competing phases and elements may have used any of our builds. Put on one zero, their energies agreed within 0.13 meV per atom in nine of ten, but about one magnetic run in fifty ended in another state."}, "notes": ["A learned potential took the relaxation's first steps, and DFT finished it. No distortion of lower symmetry was looked for, except any that an order of spins or orbitals brings, so the crystal may be unstable against one.", "The hull is built from a list of measured and predicted phases of these elements, in the same method. Most of those were relaxed by a learned potential and then loosely by DFT, which in a few left the potential's cell as it was.", "A label such as Rb1 counts that element's sites, in the structure's order.", "The formation energy is relative to bcc Rb, fcc In and orthorhombic S₈.", "Our list of phases has no other structure of this formula, so none was compared.", "The gap in r²SCAN+rVV10 is typically 20 to 30% too narrow, by our tests."], "structure": {"cell": {"a": 7.529, "b": 9.31, "c": 10.845, "alpha": 73, "beta": 70.46, "gamma": 85.87}, "sites": [["Rb", "2i", 0.0059, 0.2891, 0.4136], ["Rb", "2i", 0.0399, 0.6845, 0.0479], ["Rb", "2i", 0.27, 0.9716, 0.1616], ["Rb", "2i", 0.3813, 0.3204, 0.5887], ["In", "2i", 0.3761, 0.9078, 0.6714], ["In", "2i", 0.4698, 0.5041, 0.159], ["S", "2i", 0.2279, 0.0221, 0.8498], ["S", "2i", 0.2397, 0.6102, 0.3197], ["S", "2i", 0.2847, 0.0196, 0.4588], ["S", "2i", 0.3002, 0.6319, 0.7325], ["S", "2i", 0.3251, 0.3407, 0.0694]], "relaxed_in": "r²SCAN+rVV10", "before_relaxation": {"source": "a calculated one from the Materials Project", "space_group": "P-1", "cell": {"a": 7.653, "b": 9.409, "c": 10.914, "alpha": 72.95, "beta": 70.92, "gamma": 85.63}, "sites": [["Rb", "2i", 0.0026, 0.2898, 0.4173], ["Rb", "2i", 0.0433, 0.6877, 0.0434], ["Rb", "2i", 0.2742, 0.9715, 0.1603], ["Rb", "2i", 0.3905, 0.3179, 0.5908], ["In", "2i", 0.3757, 0.9091, 0.6697], ["In", "2i", 0.4686, 0.4997, 0.1599], ["S", "2i", 0.2282, 0.0215, 0.8471], ["S", "2i", 0.2415, 0.6074, 0.3167], ["S", "2i", 0.2896, 0.0219, 0.4558], ["S", "2i", 0.3048, 0.6358, 0.7299], ["S", "2i", 0.3289, 0.3434, 0.0642]]}}, "values": {"formation_energy_eV_per_atom": -1.24, "energy_above_hull_meV_per_atom": 1, "cohesive_energy_eV_per_atom": 3.42, "band_gap_eV": 2.55, "gap_is_direct": true, "least_direct_gap_eV": 2.55, "density_g_per_cm3": 3.55, "volume_Å3_per_atom": 31.13, "magnetic_order": "none", "dimensions_of_bonding": 3, "is_polar": false, "nearest_neighbours_Å": {"In–S": 2.39, "Rb–S": 3.14}, "neighbours": {"Rb1": "6 S at 3.14 to 3.61 Å", "Rb2": "7 S at 3.34 to 3.72 Å", "Rb3": "6 S at 3.28 to 3.79 Å", "Rb4": "7 S at 3.28 to 3.94 Å, 1 Rb at 3.59 Å and 2 In at 3.68 and 3.91 Å [1 more S at 4.48 Å]", "In1 and In2": "4 S at 2.39 to 2.54 Å [InS₄, with angles of 92 to 123°]", "S1 and S2": "1 In at 2.39 to 2.40 Å and 6 Rb at 3.23 to 3.79 Å", "S3 and S4": "2 In at 2.48 to 2.54 Å (88 to 107° apart) and 5 Rb at 3.14 to 3.94 Å", "S5": "2 In at 2.50 and 2.51 Å (84° apart) and 4 Rb at 3.30 to 3.72 Å"}, "shortest_distances_of_other_pairs_Å": {"In–In": 3.35}, "lowest_mixture_of_other_formulas": [{"formula": "Rb3InS3", "space_group": "C2/m", "share_of_atoms": 0.636, "formation_energy_eV_per_atom": -1.276, "structure_is_from": "the Materials Project"}, {"formula": "RbInS2", "space_group": "C2/c", "share_of_atoms": 0.364, "formation_energy_eV_per_atom": -1.177, "structure_is_from": "the Materials Project"}], "energy_above_that_mixture_meV_per_atom": 1}, "notes_on_the_results": {"notes": ["Through its 4 S, each In shares an edge with 1 In, and a corner with 1 In (In–S–In 107°). That count leaves out Rb.", "No moments survive from a start with parallel spins.", "The band gap is direct, at Γ."]}, "run_times": {"relaxation_and_ground_state": ["The learned potential PET-MAD, first guess at the structure, which DFT may not use (22 atoms): 12 s on 4 vCPUs (AMD EPYC).", "r²SCAN+rVV10 single point, 2 runs (22 atoms): 16 s (60 k-points) and 17 s (18 k-points, spin-polarised) on 16 vCPUs (AMD EPYC).", "r²SCAN+rVV10 relaxation (22 atoms, 18 k-points, 6 steps): 17 s on 16 vCPUs (AMD EPYC).", "r²SCAN+rVV10 single point with band energies, 2 runs (22 atoms, 18 k-points): 9 s (bands at 7 k-points) and 22 s (bands at 76 k-points) on 16 vCPUs (AMD EPYC).", "Together these used 22 vCPU-minutes."]}}